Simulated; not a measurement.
{"formula": "LaIrGe3", "space_group": "I4mm", "property": "optical response and colour of a metal", "method": {"name": "r²SCAN", "program": "dft", "known_error": "In our tests on 21 metals, its reflectance near 633 nm missed the measured one by 4 percentage points in the median, but by 19 to 28 in copper, TiN and AuAl₂, and in an earlier test by 38 in VN."}, "notes": ["The spectrum is that of independent particles, without local fields or spin–orbit coupling. The free electrons' damping isn't calculated, but taken as 0.1 eV. The transitions between bands are smeared by 0.1 eV, and their lifetimes, which would smooth peaks and dips, are left out.", "A reflectance is a flat surface's at normal incidence, and the colour is that of its mirror reflection in daylight. They and ε are means over polarisations. The film is free-standing and has that mean ε, and the sunlight is AM1.5G. The sphere is far smaller than the wavelength, and a value for a range is a mean over photon energy.", "r²SCAN misplaces the f levels of La, so the transitions from or to them are unreliable.", "The lowest plasmon is taken as the first energy at which ε₁ rises through zero with an ε₂ under 2, or under 5 if that zero is sharp. The strongest peak of energy loss can lie far higher. Over 8 eV ε₁ often grazes zero, so the plasmon can be many eV wide, and another zero could have counted. Its energy hasn't been tested against measurement."], "structure": {"cell": {"a": 4.451, "c": 10.093}, "sites": [["La", "2a", 0, 0, 0], ["Ir", "2a", 0, 0, 0.3397], ["Ge", "2a", 0, 0, 0.5782], ["Ge", "4b", 0, 0.5, 0.2366]], "relaxed_in": "r²SCAN", "starting_structure": "a calculated one from the Materials Project"}, "values": {"unscreened_plasma_energy_of_free_electrons_eV": 3.8, "least_unscreened_plasma_energy_over_polarisations_eV": 3.6, "polarisation_of_plasmon_and_onset": "along c", "lowest_plasmon_eV": 15.83, "interband_onset_eV": null, "reflectance_percent": {"450 nm": 50, "550 nm": 53, "633 nm": 55, "650 nm": 56}, "permittivity_at_633_nm": {"ε1": 2.7, "ε2": 23}, "interband_ε2": {"0.5 eV": 22, "0.75 eV": 25, "1 eV": 26, "1.25 eV": 20, "1.5 eV": 28, "2 eV": 23, "3 eV": 17, "5 eV": 11}, "colour_CIELAB": {"L*": 78, "a*": 1, "b*": 3, "C*": 4}, "sunlight_absorbed_by_an_opaque_piece_percent": 46, "daylight_through_a_10_nm_film_percent": 21, "width_of_hyperbolic_range_eV": 0.0, "absorption_of_a_small_sphere_in_water_um2_per_um3": {"400 to 700 nm": 12, "700 to 1350 nm": 4.1}, "mean_interband_ε2_from_800_to_2500_nm": 24}, "ground_state": {"method": "r²SCAN", "program": "dft", "energy_above_hull_meV_per_atom": 0, "magnetic_order": "none"}, "notes_on_the_results": {"notes": ["The free electrons' plasma energy is 3.80 eV (3.6 across c and 4.2 along c). The plasmon is given for light polarised along c, where the crystal conducts best. That polarisation's ε₁ first rises through zero at 0.81 eV, but with an ε₂ of 22 that is too damped to count as a plasmon. The lowest zero that is sharp, or has little loss, is the plasmon at 15.83 eV.", "Up to 8 eV, the mean ε₂ of the transitions between bands has local peaks of 26 at 0.9 eV and 33 at 1.6 eV. For light polarised along c, the ε₂ of the transitions between bands is already over 1 at 0.3 eV, the lowest energy that is looked at, so no onset is given. A clear window, in which it stays under 1 just above the plasmon, is looked for only where the plasmon lies under 5 eV.", "At 633 nm, by axis, ε is −2.7 + 25i across c and 14 + 19i along c. Depending on the polarisation, it reflects 59% across c and 48% along c, a contrast of 12 points by the unrounded values.", "The absorption of a small sphere of it in water has no strong, clear peak between 0.5 and 5 eV, but rises to 50 μm² per μm³ by 5 eV. The sphere's plasmon needs ε₁ near −3.5 and a small ε₂.", "From 1.76 eV to 2.28 eV, ε₁ is negative for one polarisation and positive for another, and that is the widest of several such stretches. But to count as hyperbolic it has to be larger in size than ε₂ in both, and no such range is 0.05 eV wide. Within that stretch it comes nearest at 1.88 eV, where ε is −3.6 + 29i across c and 13 + 17i along c."]}, "run_times": {"this_property": ["r²SCAN single point with independent-particle optics (5 atoms, 600 k-points, 47 empty bands): 6.9 min on 4 vCPUs (Intel Xeon)."]}}